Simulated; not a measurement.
{"material": "amorphous Sb₅₉Te₄₁", "nominal_atomic_percent": {"Sb": 59.0, "Te": 41.0}, "how_its_cells_were_made": "A learned potential (a NEP) cooled 6 melts of about 101 atoms (starting temperature 1200 K) at 2.1 to 6.3 K/ps, under 0.3 GPa, and another, PET-MAD, annealed them. VASP, in r²SCAN+rVV10 without spin, then relaxed each glass's atoms and volume at 0 K. The melts were cooled under a load, which was chosen to bring six trial glasses near their measured densities. So fast a quench leaves more disorder than a real glass has, and the composition may really crystallise or unmix.", "cell": "Number 2 of 4. One cell's values scatter about the glass's.", "atoms_in_the_cell": {"Sb": 60, "Te": 42}, "structure": {"method": "A learned potential's quench, last relaxed in r²SCAN+rVV10 by our DFT code.", "cubic_cell_side_angstrom": 15.25, "positions_angstrom": {"Sb": [[11.37, 7.4, 1.73], [7.35, 4.41, 10.9], [7.26, 3.22, 14.14], [15.21, 12.09, 13.67], [1.66, 3.45, 1.52], [4.28, 5.92, 8.25], [5.81, 0.19, 1.52], [13.82, 4.2, 12.82], [13.01, 13.24, 15.19], [1.41, 4.24, 5.87], [7.29, 14.1, 3.7], [9.28, 11.83, 0.32], [10.23, 6.5, 5.99], [1.69, 5.86, 9.44], [10.68, 8.78, 4.16], [13.49, 13.67, 11.19], [2.72, 9.57, 3.51], [6.86, 13.15, 10.64], [3.75, 7.95, 5.71], [11.14, 10.13, 11.06], [8.27, 0.73, 12.93], [10.91, 1.8, 15.06], [4.04, 0.92, 11.47], [1.26, 10.74, 0.77], [3.94, 7.53, 1.49], [13.25, 2.47, 6.17], [12.25, 11.08, 6.96], [0.49, 1.7, 4.85], [6.09, 6.62, 4.55], [1.99, 14.75, 2.81], [14.95, 8.27, 0.81], [13.7, 9.14, 13.56], [0.75, 11.52, 5.24], [8.34, 10.83, 8.06], [10.5, 4.08, 10.56], [7.31, 10.33, 10.73], [4.29, 13.26, 12.0], [7.32, 4.29, 7.92], [8.57, 9.23, 14.35], [10.69, 14.41, 6.95], [10.95, 1.26, 10.98], [1.18, 10.37, 10.89], [13.77, 11.12, 9.86], [12.93, 1.45, 13.07], [4.76, 11.41, 3.98], [13.32, 7.21, 9.78], [5.2, 7.58, 12.69], [0.76, 15.12, 11.15], [12.99, 2.38, 1.74], [11.81, 13.45, 3.44], [10.03, 12.14, 5.29], [15.23, 7.19, 7.57], [11.36, 4.66, 2.74], [4.21, 3.76, 6.22], [1.75, 14.35, 13.84], [7.57, 7.06, 7.05], [3.03, 4.31, 14.26], [1.47, 0.26, 7.15], [8.48, 7.26, 1.24], [8.11, 0.32, 7.58]], "Te": [[10.82, 12.91, 13.4], [7.21, 1.23, 5.1], [13.35, 9.15, 5.17], [14.3, 4.61, 0.5], [5.13, 10.2, 6.66], [6.39, 13.28, 7.75], [7.33, 8.87, 3.33], [11.85, 11.02, 1.43], [1.54, 9.46, 8.15], [6.92, 13.72, 13.92], [5.49, 5.48, 0.25], [8.95, 4.77, 4.16], [9.98, 3.4, 7.85], [2.05, 7.6, 14.58], [5.79, 9.8, 14.46], [4.07, 1.35, 7.66], [11.36, 1.07, 4.58], [13.15, 0.64, 9.22], [2.31, 12.92, 9.83], [4.54, 4.68, 10.84], [10.53, 8.71, 8.66], [3.77, 13.03, 1.37], [3.93, 1.73, 3.06], [0.81, 3.35, 8.51], [11.4, 7.71, 12.84], [15.11, 12.37, 2.64], [1.04, 3.08, 12.22], [6.69, 1.24, 10.59], [4.41, 1.74, 14.17], [0.33, 0.7, 0.52], [7.92, 6.92, 12.17], [10.12, 12.69, 9.38], [9.58, 14.64, 2.1], [4.77, 9.25, 10.34], [2.9, 13.42, 5.56], [10.06, 4.32, 14.14], [0.12, 7.52, 11.84], [13.25, 4.34, 9.66], [13.29, 4.99, 4.75], [14.07, 13.35, 6.33], [7.75, 2.44, 1.55], [2.17, 5.9, 3.04]]}}, "density": {"method": "The volume that VASP's r²SCAN+rVV10 gave after the learned potential's quench.", "known_error": "It was about 4% under the measured density in 32 chalcogenide glasses and films.", "g_per_cm3": 5.93}, "thermal_conductivity": {"method": "Calculated by the harmonic theory of Allen and Feldman, in r²SCAN+rVV10 without spin, by our plane-wave PAW DFT code. That relaxed the cell's atoms again at its volume, to 0.003 eV/Å, and found its force constants by perturbation theory, at 300 eV and Γ. They were interpolated to 4×4×4 wavevectors. The long-ranged forces of the Born charges are left out in this cell, where the filled and empty levels at that k-point, which may be a defect's, lie within 0.5 eV, and the levels there are smeared by 0.05 eV. A mode's diffusivity sums its couplings to the others by the heat flux, and we gave that sum's delta function a Gaussian's standard deviation of 0.26 meV, which is four spacings of the lower half of the modes. The modes have Bose–Einstein statistics, and the structure is frozen at every temperature. Anharmonicity, the long free paths of sound waves, any electrons' heat and a film's interfaces are left out.", "known_error": "It usually reads low, and it failed its check on changes. For about 35 chalcogenide glasses and films at room temperature, it gave a median of about 0.75 of the measured value, and 0.6 to 1.15 for eight in ten. Most bulk selenides read about 0.7, as did Ge₂Sb₂Te₅, the best-measured film, while one laboratory's films and two Te-rich glasses mostly read high. It followed the changes among bulk Ge–Ga–Se glasses, but among like tellurides it did worse than assuming none. Other temperatures are unchecked, and many such glasses soften or crystallise below 600 K.", "at_300_k_w_per_m_k": 0.156, "along_x_y_and_z_at_300_k_w_per_m_k": [0.159, 0.153, 0.155], "by_temperature_w_per_m_k": {"100 K": 0.146, "150 K": 0.152, "200 K": 0.154, "250 K": 0.155, "300 K": 0.156, "400 K": 0.156, "500 K": 0.157, "600 K": 0.157}}, "notes_on_the_results": {"remarks": ["4 of the 6 melts showed Bragg peaks at first, and ended amorphous only when cooled again, faster.", "2 of the 6 melts ended with crystallites or stacked layers, and are left out."]}, "run_times": ["r²SCAN+rVV10 relaxation, perturbation theory and Allen–Feldman sums in our DFT code (102 atoms): 3,307 s on 16 vCPUs (AMD EPYC)."]}